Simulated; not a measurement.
{"formula": "Ni2Pd3", "space_group": "C2/c", "property": "magnetic moments under pressure", "method": {"name": "r²SCAN, from cells of slightly less and more volume with the shape and atoms relaxed, at 0 K", "program": "dft", "known_error": "In our tests of r²SCAN on three strongly magnetic metals, the net moment's fall with pressure was within 12% of the measured one in two of them, but three times too small in YFe₂, and in 29 crystals whose d ln m/d ln V was 1 or more, another meta-GGA found no magnetic order in half, and typically differed by a factor of two in the rest."}, "notes": ["The remaining notes are on the crystal's structure and ground state.", "r²SCAN can give a metal moments that are too large, or that the real one lacks, and can choose the wrong order."], "structure": {"cell": {"a": 4.634, "b": 13.244, "c": 4.672, "beta": 110.18}, "sites": [["Ni", "4e", 0, 0.0521, 0.25], ["Ni", "4e", 0, 0.6493, 0.25], ["Pd", "4e", 0, 0.2456, 0.25], ["Pd", "4e", 0, 0.454, 0.25], ["Pd", "4e", 0, 0.8562, 0.25]], "relaxed_in": "r²SCAN", "starting_structure": "a calculated one from the Alexandria database"}, "values": {"log_moment_slope_with_log_volume": 0.3, "hydrostatic_bulk_modulus_GPa": 177}, "ground_state": {"method": "r²SCAN", "program": "dft", "energy_above_hull_meV_per_atom": 47, "magnetic_order": "ferromagnetic"}, "notes_on_the_results": {"notes": ["With 2% less and more volume (steps of 0.02 in ln V), and the shape and atoms relaxed, in the same magnetic order, the pressure changes by +3.72 and −3.36 GPa, which is a bulk modulus of 177 GPa. Each 1% of volume changes a by 0.32%, b by 0.33% and c by 0.34%, and the angles too.", "The integral of the spin density's size, which is 0.64 μB per atom, changes by −0.62% when squeezed and by +0.59% when stretched, so d ln m/d ln V is 0.30. The net moment changes by −0.016 and +0.015 μB per formula unit."]}, "run_times": {"this_property": ["r²SCAN relaxation in a fixed cell, 9 runs (10 atoms, 756 k-points, spin-polarised): from 46 s (1 step) to 1.8 min (3 steps) on 16 vCPUs (AMD EPYC), summing to 11 min."]}}